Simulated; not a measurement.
{"formula": "Cu2ZnGeTe2S2", "space_group": "Fmm2", "property": "band gap", "method": {"name": "HSE06, without phonons or spin–orbit coupling, but for the values that name the coupling", "program": "dft", "known_error": "In our tests on 80 compounds of Cu or Ag, HSE06 missed the measured gap by 0.35 eV on average, and was usually too narrow."}, "notes": ["HSE06's band edges were sought on its k-mesh, at points where the ground state's bands lie at or near their edges, and where its own levels pointed to a narrower gap. So a place that symmetry doesn't fix is usually taken from those bands, and is only rough.", "The change that spin–orbit coupling makes to the gap is from HSE06 made self-consistent with it.", "Coordinates of k are in the reciprocal axes of the conventional cell.", "The remaining notes are on the crystal's structure and ground state.", "r²SCAN puts Cu's and Ag's filled d levels too high, so such a compound's gap is typically 0.6 to 1.1 eV too narrow, and can close."], "values": {"band_gap_eV": 0.44, "gap_type": "indirect, but nearly direct", "valence_top_at": "Γ", "conduction_bottom_at": "near zone-boundary point k = (1, 0, 0)", "least_direct_gap_eV": 0.45, "least_direct_gap_at": "near zone-boundary point k = (1, 0, 0)", "band_gap_with_spin_orbit_eV": 0.41, "gap_type_with_spin_orbit": "indirect", "least_direct_gap_with_spin_orbit_eV": 0.47}, "structure": {"cell": {"a": 7.926, "b": 8.093, "c": 11.292}, "sites": [["Cu", "8b", 0.25, 0.25, 0], ["Zn", "4a", 0, 0, 0.2077], ["Ge", "4a", 0, 0, 0.7165], ["Te", "8c", 0, 0.2484, 0.3559], ["S", "8d", 0.2385, 0, 0.596]], "relaxed_in": "r²SCAN", "starting_structure": "a calculated one from the Open Quantum Materials Database"}, "ground_state": {"method": "r²SCAN", "program": "dft", "energy_above_hull_meV_per_atom": 87, "band_gap_eV": 0.0, "band_gap_with_spin_orbit_eV": 0.0, "magnetic_order": "none"}, "run_times": {"this_property": ["HSE06 single point with band energies, 3 runs (8 atoms, 75 k-points): from 43 s (bands at 5 k-points) to 50 s (bands at 15 k-points) on 16 vCPUs (AMD EPYC), summing to 2.3 min.", "HSE06 single point (8 atoms, 75 k-points): 45 s on 16 vCPUs (AMD EPYC).", "HSE06+SOC single point with band energies, 3 runs (8 atoms, 75 k-points): from 6.1 min (bands at 2 k-points) to 9.5 min (bands at 15 k-points) on 16 vCPUs (AMD EPYC), summing to 23 min.", "Together these used 6.9 vCPU-hours."]}}